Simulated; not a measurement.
{"formula": "Sc2SnC", "space_group": "R-3m", "property": "Mössbauer parameters", "of": {"nucleus": "119Sn"}, "method": {"name": "r²SCAN", "program": "dft", "known_error": "In our tests its isomer shifts missed 27 measured ones by 0.12 mm/s on average, and its splittings were typically a quarter off, and too large for tin(II)."}, "notes": ["The parameters are for atoms at rest. Velocities are for the γ ray of 23.87 keV. The splitting has the sign of eQVzz, for the excited level's tabulated quadrupole moment Q of −132 mb (Stone, IAEA, INDC(NDS)-0833, 2021).", "The isomer shift is against CaSnO₃ or SnO₂, from the density at the nucleus by a straight line that is fitted to the measured shifts of 27 sites. How well it ranks similar crystals hasn't been tested.", "Spin–orbit coupling is left out, which can move the gradients at and beside Sn. In our tests it moved some heavy elements' by next to nothing, and Bi's in Bi₂Se₃ by over half."], "caution": "The crystal's structure or ground state is in some doubt; see the notes after the results.", "values": {"sites": {"Sn": {"isomer_shift_mm_per_s": 2.22, "quadrupole_splitting_mm_per_s": 3.09, "Vzz_1e21_V_per_m2": -37.3, "asymmetry": 0, "Vzz_axis": "along c"}}}, "structure": {"cell": {"a": 3.375, "c": 22.225}, "sites": [["Sc", "6c", 0, 0, 0.2211], ["Sn", "3a", 0, 0, 0], ["C", "3b", 0, 0, 0.5]], "relaxed_in": "r²SCAN", "starting_structure": "a calculated one from the Alexandria database"}, "ground_state": {"method": "r²SCAN", "program": "dft", "energy_above_hull_meV_per_atom": 10, "magnetic_order": "none"}, "notes_on_the_results": {"notes": ["By Löwdin's projections, Sn's valence shell holds 1.55 s and 2.98 p electrons, of which the p orbital along the axis of Vzz holds 1.35 electrons, and the two across it 0.82 each on average. These counts move charge from anions to cations, so they compare only between sites with like neighbours, and to about 0.03 electron. In our tests such counts followed large changes of a gradient, but not always those of about 10%. In a few test crystals an s electron was worth about +3.6 mm/s of shift, and a p electron −0.4.", "The remaining notes are on the crystal's structure and ground state.", "The crystal lies 10 meV per atom above another structure of this formula, one from OQMD in space group P6_3/mmc."]}, "run_times": {"this_property": ["r²SCAN single point with electric field gradients, 2 runs (4 atoms): 9 s (6,272 k-points) and 14 s (15,125 k-points) on 16 vCPUs (AMD EPYC).", "r²SCAN single point (4 atoms, 3,200 k-points): 19 s on 4 vCPUs (Intel Xeon).", "Together these used 7.4 vCPU-minutes."]}}